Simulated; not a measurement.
{"formula": "TlAlOS", "space_group": "Pca2_1", "property": "effective masses", "method": {"name": "r²SCAN+rVV10 without spin–orbit coupling or phonons, as the bare bands' conductivity masses, averaged over each edge's carriers at 300 K", "program": "The DFT code and BoltzTraP2 26.3.1", "known_error": "Without spin–orbit coupling, masses in compounds of Tl, Pb, Bi, Po or At can be far off, and in our tests on two lead chalcogenides were about four times the measured ones or more."}, "notes": ["The layers lie in the ac plane.", "A carrier's mass is the harmonic mean over directions.", "The distance to the next band is the least at one k-point, among the states within 0.1 eV of the edge.", "Spin–orbit coupling on its heavy atoms can change the masses markedly.", "Coordinates of k are in the reciprocal axes of the conventional cell.", "The remaining notes are on the crystal's structure and ground state.", "The gap in r²SCAN+rVV10 is typically 20 to 30% too narrow, by our tests.", "With spin–orbit coupling a gap in r²SCAN+rVV10 is usually too narrow, so it needn't be nearer the real one than the gap without."], "values": {"electron_mass_mₑ": 0.62, "electron_masses_by_direction_mₑ": {"along a": 0.36, "along c": 0.48, "along b": 37}, "electron_mass_within_layers_mₑ": 0.41, "electron_density_of_states_mass_mₑ": 1.8, "effective_density_of_conduction_states_at_300_K_per_cm3": 5.9e+19, "conduction_bottom_at": "near k = (0.25, 0.5, 0)", "distance_to_the_next_conduction_band_eV": 0.74, "hole_mass_mₑ": 0.96, "hole_masses_by_direction_mₑ": {"along c": 0.52, "along a": 0.88, "along b": 17}, "hole_mass_within_layers_mₑ": 0.65, "hole_density_of_states_mass_mₑ": 3.1, "effective_density_of_valence_states_at_300_K_per_cm3": 1.4e+20, "valence_top_at": "near k = (0, 0.44, 0.33)", "distance_to_the_next_valence_band_eV": 0.61}, "structure": {"cell": {"a": 5.515, "b": 11.347, "c": 5.084}, "sites": [["Tl", "4a", 0.0059, 0.1242, 0], ["Al", "4a", 0.0899, 0.4313, 0.4292], ["O", "4a", 0.1308, 0.4751, 0.09], ["S", "4a", 0.0008, 0.2479, 0.4949]], "relaxed_in": "r²SCAN+rVV10", "starting_structure": "a calculated one from the Open Quantum Materials Database"}, "ground_state": {"method": "r²SCAN+rVV10", "program": "dft", "energy_above_hull_meV_per_atom": 66, "magnetic_order": "none"}, "notes_on_the_results": {"notes": ["The remaining notes are on the crystal's structure and ground state.", "The crystal's relaxation began in space group P2_1 with 16 atoms in the primitive cell, and ended within 0.03 Å of the higher symmetry of space group Pca2_1."]}, "run_times": {"this_property": ["r²SCAN+rVV10 single point with band energies, 6 runs (16 atoms, 32 k-points): from 12 s (bands at 52 k-points) to 61 s (bands at 320 k-points) on 16 vCPUs (Intel Xeon), summing to 3.5 min.", "r²SCAN+rVV10 single point with band energies (16 atoms, 32 k-points, bands at 2 k-points): 19 s on 4 vCPUs (Intel Xeon).", "BoltzTraP2, band interpolation and Boltzmann transport (16 atoms, 6 bands, 800 irreducible k-points): 25 s on 4 vCPUs (Intel Xeon).", "Together these used 59 vCPU-minutes."]}}